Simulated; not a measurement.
{"formula": "SrLaMo2O8", "space_group": "I-4", "property": "piezoelectric response", "method": {"name": "r²SCAN+U (U = 2.7 eV on Mo), from the Berry phases and stresses of strained cells, the Born charges and the vibrations at Γ, at 0 K, with those charges from Berry phases, and with the electronic permittivity in HSE06, in its magnetic order and averaged over that order's domains", "program": "dft", "known_error": "In our tests of r²SCAN on three crystals like wurtzite, d₃₃ was 2 to 20% from the measured one, and a soft crystal's coefficients, or those whose electrons' and atoms' parts largely cancel, can be much further off; none of those tests was on a magnet."}, "notes": ["Perturbation theory here doesn't take r²SCAN with spin, so the electronic permittivity, on which k² and g rest in part, is HSE06's. In our tests HSE06's electronic permittivity was 5% below the measured one in MnO, and 7 to 25% below PBEsol+U's in four oxides.", "The coefficients are the independent ones of one structural domain, in Voigt's notation, with x along a and y in the plane of a and b. e is for a held strain, and d for a free crystal. Both change sign in the inverted crystal.", "The remaining notes are on the crystal's structure and ground state.", "The gap in r²SCAN+U may be too narrow, but a U on Mo or W can also open a gap in a crystal that is really a metal.", "r²SCAN+U can choose the wrong magnetic order, or give one to a crystal that really has none.", "A U can give moments to a compound with one d electron that really has none, as it does the metal SrVO₃, and VO₂, whose ions really pair."], "values": {"largest_longitudinal_e_C_per_m2": 0.1, "largest_longitudinal_d_pC_per_N": 2.6, "largest_shear_d_pC_per_N": 15.1, "size_of_hydrostatic_d_pC_per_N": 0.0, "largest_longitudinal_g_mV_m_per_N": 21.4, "largest_thickness_coupling_k2_percent": 0.0, "largest_shear_thickness_coupling_k2_percent": 1.2, "largest_clamped_film_e31f_C_per_m2": 0.38, "largest_harvesting_figure_GPa": 1.3, "e_C_per_m2": {"e14": -0.23, "e15": -0.04, "e31": -0.13, "e36": 0.3}, "d_pC_per_N": {"d14": -6.5, "d15": -1.2, "d31": -5.4, "d36": 10.6}, "elastic_constants_GPa": {"C11": 162, "C12": 96.6, "C13": 56.4, "C33": 125, "C44": 35.2, "C66": 50.4, "C16": 21.3}}, "structure": {"cell": {"a": 5.398, "c": 11.857}, "sites": [["Sr", "2a", 0, 0, 0], ["La", "2c", 0, 0.5, 0.25], ["Mo", "2b", 0, 0, 0.5], ["Mo", "2d", 0, 0.5, 0.75], ["O", "8g", 0.1452, 0.2345, 0.4184], ["O", "8g", 0.1585, 0.7513, 0.8269]], "relaxed_in": "r²SCAN+U (U = 2.7 eV on Mo)", "starting_structure": "a calculated one from the Alexandria database"}, "ground_state": {"method": "r²SCAN+U", "program": "dft", "energy_above_hull_meV_per_atom": 30, "magnetic_order": "antiferromagnetic"}, "notes_on_the_results": {"notes": ["The longitudinal e is largest in size along (x, y, z) = (−0.25, 0.78, 0.58), at +0.10 C/m². Of that, +0.05 comes from the electrons with the atoms held, and +0.05 from the atoms' shifts.", "A plate's most nearly longitudinal thickness vibration has a coupling k² of under 0.1%, however the plate is cut. A shear thickness vibration's k² is up to 1.2%, with the normal along (x, y, z) = (0.77, 0.64, 0.00). Its motion is along (x, y, z) = (0.00, 0.00, 1.00), with an e of 0.23 C/m² in size and a stiffness at zero field of 35.2 GPa. The static permittivity along that normal is 14.2.", "In a film that its substrate holds in the plane, the transverse coefficient e₃₁,f, which is the charge on its faces for a stretch in the plane, is up to 0.38 C/m² in size, with the film's normal along (x, y, z) = (−0.06, 0.62, 0.78). With that normal, e₃₁,f is −0.38 C/m² for a stretch along (x, y, z) = (0.80, −0.44, 0.41), against +0.20 for one across that. Of the −0.38, −0.06 comes from the electrons with the atoms held, and −0.32 from the atoms' shifts, to which the vibration at 630 cm⁻¹ (88% O and 12% Mo, by kinetic energy) gives −0.38. The harvesting figure e₃₁,f²/ε is up to 1.3 GPa, with the normal along (x, y, z) = (−0.05, 0.55, 0.83), where the film's relative permittivity is 12.2.", "In size, the largest longitudinal d is 2.6 pC/N, along (x, y, z) = (−0.07, 0.81, 0.58). The largest voltage coefficient g of a plate with electrodes on its faces, which is d over the free crystal's permittivity, both along its normal, is 21.4 mV m/N, along (x, y, z) = (−0.07, 0.80, 0.60). The largest shear coefficient of any cut is 15.1 pC/N in size, with the field along c, and the shear in the plane normal to the field. The crystal isn't polar, so an equal pressure on all sides gives no polarisation.", "For comparison, the crystal was relaxed again and calculated wholly in PBEsol, with a U of 4.38 eV on Mo. Its volume there is 2.1% smaller. Its gap on the k-mesh is then 1.14 eV. That gives a largest longitudinal e of 0.11 C/m² and d of 4.3 pC/N. That relaxation, and any run in PBEsol with phonons or Berry phases, count in this record's times, but not in its values."]}, "run_times": {"this_property": ["r²SCAN+U finite-difference Γ-point phonons with their ground state (24 atoms, 80 k-points, spin-polarised): 42 min on 16 vCPUs (Intel Xeon).", "r²SCAN+U single point with Berry-phase polarisation, 86 runs (24 atoms, spin-polarised): from 31 s (120 k-points) to 4.2 min (168 k-points) on 16 vCPUs, summing to 2.9 h.", "HSE06 single point (24 atoms, 24 k-points, spin-polarised): 10 min on 16 vCPUs (Intel Xeon).", "HSE06 DFPT permittivity and Born charges with their ground state (24 atoms, 24 k-points, further k-points of its own for the field's response, spin-polarised): 21 min on 32 vCPUs (Intel Xeon).", "PBEsol+U single point, 4 runs (24 atoms, spin-polarised): from 16 s (18 k-points, light settings) to 49 s (30 k-points) on 4 vCPUs (AMD EPYC), summing to 1.8 min.", "PBEsol+U single point (24 atoms, 126 k-points, spin-polarised): 50 s on 16 vCPUs (AMD EPYC).", "PBEsol+U search for the lowest filling of the orbitals, 2 runs (24 atoms, spin-polarised, light settings): 14 s (12 k-points) and 2.4 min (8 k-points) on 4 vCPUs (AMD EPYC).", "PBEsol+U relaxation (24 atoms, 30 k-points, spin-polarised, 8 steps): 29 s on 16 vCPUs (AMD EPYC).", "PBEsol+U single point with band energies, 2 runs (24 atoms, 126 k-points, spin-polarised): 39 s (bands at 29 k-points) and 71 s (bands at 115 k-points) on 16 vCPUs (AMD EPYC).", "PBEsol+U DFPT Γ-point phonons, permittivity and Born charges with their ground state (24 atoms, 80 k-points, further k-points of its own for the field's response, spin-polarised): 6.2 min on 16 vCPUs (Intel Xeon).", "PBEsol+U single point with Berry-phase polarisation, 13 runs (24 atoms, 120 k-points, spin-polarised): 22 to 58 s each on 16 vCPUs, summing to 9.7 min.", "Together these used 77 vCPU-hours."]}}